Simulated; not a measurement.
{"formula": "IrF4", "space_group": "Fdd2", "property": "pair of antisites", "of": {"defect": "F and Ir on each other's sites", "ends_as": "another defect, in which an exchanged atom lies far from the site that it was given", "charge": 0}, "method": {"name": "r²SCAN supercell, relaxed in a fixed cell", "program": "dft", "known_error": "It wasn't checked against measurement; in our tests larger cells changed it by up to 0.52 eV, and may change it by more where the two atoms aren't neighbours or leave their sites."}, "notes": ["Two nearby atoms of unlike elements, from among F and Ir, were exchanged in a ferromagnetic supercell of 80 atoms that repeats every 10.9 Å, and all atoms were relaxed in the fixed cell.", "Only the neutral defect was calculated, though in a crystal with a gap a charged one may cost less.", "An element's sites are numbered in the order in which the structure lists them.", "The values leave out spin–orbit coupling.", "The remaining notes are on the crystal's structure and ground state.", "The ground state's two gaps alone don't show whether spin–orbit coupling has inverted the bands.", "With spin–orbit coupling a gap in r²SCAN is usually too narrow, unless the bands are inverted, so it needn't be nearer the real one than the gap without.", "The magnetic orders were compared without spin–orbit coupling, which is strong on Ir, and can change which is lowest.", "r²SCAN can choose the wrong magnetic order, or give one to a crystal that really has none."], "caution": "The crystal's structure or ground state is in some doubt; see the notes after the results.", "structure": {"cell": {"a": 9.235, "b": 9.684, "c": 5.727}, "sites": [["Ir", "8a", 0, 0, 0], ["F", "16b", 0.1246, 0.1688, 0.9963], ["F", "16b", 0.1232, 0.4196, 0.7175]], "relaxed_in": "r²SCAN", "starting_structure": "a calculated one from the Materials Project"}, "values": {"energy_to_exchange_two_nearby_atoms_eV": 3.75}, "ground_state": {"method": "r²SCAN", "program": "dft", "energy_above_hull_meV_per_atom": 0, "magnetic_order": "ferromagnetic"}, "notes_on_the_results": {"notes": ["The cheapest pair is F2–Ir (3.35 Å), whose exchange takes 3.75 eV.", "The exchanged Ir ends 1.7 Å from the site that it was given, so the energy is that of what the swap turns into, and not of a plain pair of antisites. The distances that shorten by 0.4 Å or more, to under 3.6 Å, are 1 F–Ir from 3.35 to 1.82 Å, 2 F–Ir from 2.83 to 1.86 Å, 1 F–Ir from 4.03 to 2.29 Å, 1 F–Ir from 2.91 to 2.36 Å, 2 F–Ir from 3.66 to 2.98 Å, 1 F–Ir from 3.64 to 3.06 Å and 22 more, which may include new bonds. In all, 1 Ir and 3 F move by 0.7 to 1.7 Å.", "The exchanged atoms' moments: Ir +0.7 μB, against +0.5 on its own site. Each is counted in a sphere whose size follows the atom's shortest bond, so part of a change can come from that. It changes the crystal's net moment by +2.00 μB. The crystal's gap in r²SCAN is 0.36 eV, and the swap leaves 2.0 electrons in it, about 0.3 eV above the valence band. In so small a cell, the swap's energy can lie 0.5 eV from a lone one's.", "A learned potential (PET-OMat) gave DFT its first guesses, and found no other low minimum by pushing the atoms around this pair, leaving aside any in which it goes back. Also relaxed: F2–Ir (1.86 Å), 2.29 eV higher; F1–Ir (2.02 Å), 2.99 eV higher; F1–Ir (2.00 Å), 3.92 eV higher. Further pairs were relaxed only with that potential, which puts F2–Ir (3.66 Å), F2–Ir (3.41 Å) and F2–Ir (3.82 Å) higher, though it can misrank them. The relaxation kept any symmetry that the pair has, which may be all that stops its atoms from going back.", "The remaining notes are on the crystal's structure and ground state.", "Without a U, the gap in r²SCAN of a compound with moments on an open d shell can be several times too narrow."]}, "run_times": {"this_property": ["The learned potential PET-OMat, relaxations of a supercell with an antisite pair, 2 runs (80 atoms): 2.5 min (3 defect positions) and 3.9 min (4 defect positions) on 16 vCPUs (AMD EPYC).", "r²SCAN relaxation in a fixed cell, 8 runs (80 atoms, 16 k-points, spin-polarised): from 2.8 min (6 steps) to 11 min (18 steps) on 16 vCPUs (AMD EPYC), summing to 43 min.", "r²SCAN single point, 15 runs (80 atoms, spin-polarised): from 93 s (16 k-points) to 4.3 min (45 k-points) on 16 vCPUs (AMD EPYC), summing to 33 min.", "r²SCAN single point (10 atoms, 128 k-points, spin-polarised): 14 s on 4 vCPUs (AMD EPYC).", "Together these used 22 vCPU-hours.", "Its runs, timed or not, include those on the perfect crystal."]}}